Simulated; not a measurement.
{"formula": "Co5Al", "space_group": "Cmmm", "property": "plasma frequency and Fermi velocity", "method": {"name": "r²SCAN", "program": "The DFT code and BoltzTraP2 26.3.1", "known_error": "In our tests on 28 metals, its plasma frequencies missed the measured ones by 13% in the median and were mostly too high, most of all in the magnets Fe and FeSn, at 1.7 and 2.6 times the measured."}, "notes": ["BoltzTraP2 interpolated the bands from 1156 irreducible k-points. The sums over the Fermi surface are at 300 K, without spin–orbit coupling. The plasma frequency is Drude's, unscreened. All electrons are taken to have one mean free path λ, which isn't calculated. Correlations that make electrons heavier are left out.", "These are the figures of the magnetic order that is given, and can change much with that order.", "The remaining notes are on the crystal's structure and ground state.", "r²SCAN puts the magnetic metals Cr, Fe and Co too low in energy beside many of their compounds, so one that has been made can seem unstable, most of all where that element is among its competing phases.", "r²SCAN can give a metal moments that are too large, or that the real one lacks, and can choose the wrong order."], "structure": {"cell": {"a": 3.573, "b": 10.508, "c": 3.594}, "sites": [["Co", "2a", 0, 0, 0], ["Co", "4i", 0, 0.3298, 0], ["Co", "4j", 0, 0.1721, 0.5], ["Al", "2c", 0.5, 0, 0.5]], "relaxed_in": "r²SCAN", "starting_structure": "a calculated one from the Alexandria database"}, "values": {"plasma_frequency_eV": 5.7, "rms_fermi_velocity_1e5_m_per_s": 4.88, "resistivity_times_mean_free_path_1e-16_ohm_m2": 9.17, "lowest_plasma_frequency_eV": 5.25, "highest_plasma_frequency_eV": 6.28, "resistivity_times_mean_free_path_along_best_axis_1e-16_ohm_m2": 7.58, "resistivity_times_mean_free_path_along_worst_axis_1e-16_ohm_m2": 12.1, "spin_polarisation_of_current_percent": 56}, "ground_state": {"method": "r²SCAN", "program": "dft", "energy_above_hull_meV_per_atom": 73, "magnetic_order": "ferromagnetic"}, "notes_on_the_results": {"notes": ["The plasma frequency is 6.28 eV along c, 5.51 along a and 5.25 along b, with a root mean square of 5.70.", "The resistivity times λ is 7.58 × 10⁻¹⁶ Ω m² along c, 8.91 along a and 12.1 along b, with a harmonic mean of 9.17.", "The mean plasma frequency is 5.03 eV for the majority spin and 2.67 eV for the minority spin, which add in squares. In these sums the two spins have 0.14 and 0.44 states per eV and atom, with root-mean-square velocities of 8.72 and 2.63 × 10⁵ m/s. With one relaxation time, the current's spin polarisation is 56%, in favour of the majority spin."]}, "run_times": {"this_property": ["r²SCAN single point with band energies, 6 runs (6 atoms, 1,344 k-points, spin-polarised): from 16 s (bands at 320 k-points) to 36 s (bands at 578 k-points) on 16 vCPUs (AMD EPYC), summing to 2.3 min.", "BoltzTraP2, band interpolation and Boltzmann transport, 3 runs (6 atoms, 13 bands): from 28 s (516 irreducible k-points) to 30 s (170 irreducible k-points) on 4 vCPUs (Intel Xeon), summing to 87 s.", "Together these used 43 vCPU-minutes."]}}